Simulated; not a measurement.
{"formula": "Pd2PtGa", "space_group": "P4/mbm", "property": "electric field gradients and quadrupole couplings", "method": {"name": "r²SCAN", "program": "our DFT code", "known_error": "These runs use's own PAW data, which differ from the ground state's."}, "notes": ["The gradients are for atoms at rest. Vzz is the tensor's principal value of largest size. A coupling is the size of eQVzz/h, for the isotope's tabulated quadrupole moment Q (Stone, IAEA, INDC(NDS)-0833, 2021).", "Spin–orbit coupling is left out, which can move the gradients at and beside Pt. In our tests it moved some heavy elements' by next to nothing, and Bi's in Bi₂Se₃ by over half.", "We haven't compared a gradient at Pt with measurement, so the known error doesn't cover it."], "caution": "Some of these results are doubtful; see the notes after them.", "structure": {"cell": {"a": 5.403, "c": 4.052}, "sites": [["Pd", "4g", 0.1972, 0.6972, 0], ["Pt", "2b", 0, 0, 0.5], ["Ga", "2c", 0, 0.5, 0.5]], "relaxed_in": "r²SCAN", "starting_structure": "a calculated one, made by putting other elements into a structure from the Materials Project or the Crystallography Open Database and relaxing it with the learned potential PET-OMat"}, "values": {"sites": {"Pd": {"Vzz_1e21_V_per_m2": 3.99, "asymmetry": 0.8, "isotope": "105Pd", "quadrupole_coupling_size_MHz": 63.7, "highest_NQR_line_MHz": 17.4}, "Pt": {"Vzz_1e21_V_per_m2": -11.8, "asymmetry": 0.0, "Vzz_axis": "along c"}, "Ga": {"Vzz_1e21_V_per_m2": 5.98, "asymmetry": 0.14, "isotope": "69Ga", "quadrupole_coupling_size_MHz": 24.7, "highest_NQR_line_MHz": 12.4}}}, "ground_state": {"method": "r²SCAN", "program": "our DFT code", "energy_above_hull_meV_per_atom": 14, "magnetic_order": "none"}, "notes_on_the_results": {"notes": ["By Löwdin's projections in our DFT code, Pt's d orbitals hold 9.06 electrons, and dxy + dx²−y² − (dxz + dyz)/2 − dz² is −0.03, with z along the axis of Vzz. These counts move charge from anions to cations, so they compare only between sites with like neighbours, and to about 0.03 electron. A positive imbalance makes Vzz more positive, but uneven p orbitals, which aren't counted, often outweigh it.", "The gradient at Pd and Pt is what is left of large parts that cancel. In our repeats of gradients over 0.3 × 10²¹ V/m² that passed our other checks, our DFT code's and VASP's sizes differed by over a quarter at 3 of 36 sites of Pd.", "At Pd and Ga, a coarser mesh of k-points may change the gradient by up to a quarter, or by 0.04 × 10²¹ V/m² where it is small.", "Where the asymmetry is near 1, Vzz's sign and axis say little.", "The remaining notes are on the crystal's structure and ground state.", "Another structure of this formula, one from Alexandria in space group Fmmm, lies 5 meV per atom below the crystal."]}, "run_times": {"this_property": ["Our DFT code, r²SCAN single point with electric field gradients (8 atoms, 3,380 k-points): 57 s on 4 vCPUs (Intel Xeon).", "Our DFT code, r²SCAN single point with electric field gradients on a coarser k-mesh as a check (8 atoms, 1,568 k-points): 66 s on 4 vCPUs (Intel Xeon).", "Our DFT code, r²SCAN single point (8 atoms, 768 k-points): 23 s on 4 vCPUs (AMD EPYC).", "Together these used 9.7 vCPU-minutes."]}}